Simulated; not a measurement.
{"formula": "MgCr2O6", "space_group": "Amm2", "property": "lattice thermal conductivity", "of": {"temperature_K": 600}, "method": {"name": "the phonons' Boltzmann equation by relaxation times, with three-phonon and isotope scattering but none by spins, and wave-like tunnelling between branches, on forces from r²SCAN+U", "program": "The DFT code and phono3py 4.13, with our own scripts for the force constants", "known_error": "In our tests near 300 K, some in PBEsol, crystals that were too anharmonic for this method or had imaginary modes came out at 0.3 to 4 times the measured value."}, "notes": ["The crystal is taken as perfectly ordered, and any mixing of its elements on one kind of site, as in a solid solution, would usually lower the conductivity, and greatly if their masses differ widely.", "The forces are those of the ferromagnetic state that was calculated, at 0 K. Heat that the spins carry is left out, and so is their scattering of phonons. That scattering would lower the lattice's part, above all where the spins are disordered. In our test at 300 K, MnF₂, MnO and MnTe, and NiO and Fe₂O₃ with a U, came out at 0.7 to 1.4 times their measured conductivities, but Cr₂O₃ at 3.4 times.", "An element's sites are numbered in the order in which the structure lists them.", "Wavevectors q are in the reciprocal axes of the conventional cell.", "The remaining notes are on the crystal's structure and ground state.", "In our tests on oxides, the gap in r²SCAN with a U missed measured ones by 0.5 eV on average, and was about as often too wide as too narrow.", "r²SCAN+U can choose the wrong magnetic order, or give one to a crystal that really has none."], "caution": "Some of these results are doubtful; see the notes after them.", "structure": {"cell": {"a": 5.06, "b": 5.399, "c": 9.589}, "sites": [["Mg", "2a", 0, 0, 0], ["Cr", "2a", 0, 0, 0.3749], ["Cr", "2b", 0.5, 0, 0.5066], ["O", "2a", 0, 0, 0.2071], ["O", "2b", 0.5, 0, 0.668], ["O", "8f", 0.2429, 0.2186, 0.4438]], "relaxed_in": "r²SCAN+U (U = 1 eV on Cr)", "starting_structure": "a calculated one from the Alexandria database"}, "values": {"conductivity_W_per_m_K": null}, "ground_state": {"method": "r²SCAN+U", "program": "dft", "energy_above_hull_meV_per_atom": 84, "magnetic_order": "ferromagnetic", "kind_of_order_is_decided_in_this_method": false}, "notes_on_the_results": {"notes": ["The conductivity isn't settled, since the fitted force constants give imaginary phonons, among them a long sound wave of 7i cm⁻¹ at q = (1/7, 0, 0) (in the Brillouin zone of Amm2), moving the atoms mostly along c, with 45% of its kinetic energy on O (28% on O3), 44% on Cr (23% on Cr1 and 21% on Cr2) and 11% on Mg, which may be the fit's error or a real instability.", "With the imaginary modes simply left out, phono3py gives 4.1 W/(m K) at 600 K, as a mean over directions, with principal values from 3.0 to 5.3. That is by relaxation times and tunnelling, and without four-phonon scattering. It may be far off, and counts as no value. In our test in DFT, five real crystals with modes of up to 110i cm⁻¹ came out at 0.3 to 1.9 times their measured conductivities.", "A separate calculation of its harmonic spectrum, by frozen waves, found no imaginary mode at its own wavevectors.", "The remaining notes are on the crystal's structure and ground state.", "The magnetic order is undecided, since the lowest states are too close to rank with confidence.", "The gap depends on the order: in r²SCAN+U and on the same k-points, another state, with opposed spins and no net moment, has a gap that is 0.15 eV wider."]}, "run_times": {"this_property": ["Drawing of randomly displaced supercells: 2 s on 4 vCPUs (AMD EPYC).", "r²SCAN+U single point, 116 runs (spin-polarised): from 11 s (27 atoms, 24 k-points) to 27 s (45 atoms, 12 k-points) on 16 vCPUs (AMD EPYC), summing to 32 min.", "r²SCAN+U single point, 46 runs (spin-polarised): from 20 s (27 atoms, 2×2×2 k-mesh) to 37 s (45 atoms, 4 k-points) on 4 vCPUs (AMD EPYC), summing to 22 min.", "PBEsol+U single point, 5 runs (9 atoms, spin-polarised): from 6 s (72 k-points) to 19 s (300 k-points) on 4 vCPUs (AMD EPYC), summing to 47 s.", "PBEsol+U search for the lowest filling of the orbitals, 2 runs (9 atoms, 3×3×3 k-mesh, spin-polarised, light settings): 5 to 10 s each on 4 vCPUs (AMD EPYC).", "PBEsol+U relaxation (9 atoms, 72 k-points, spin-polarised, 6 steps): 15 s on 4 vCPUs (AMD EPYC).", "PBEsol+U single point with band energies, 3 runs (9 atoms, 300 k-points, spin-polarised): from 20 s (bands at 6 k-points) to 32 s (bands at 102 k-points) on 4 vCPUs (AMD EPYC), summing to 74 s.", "PBEsol+U DFPT permittivity and Born charges with their ground state (9 atoms, 120 k-points, further k-points of its own for the field's response, spin-polarised): 20 s on 16 vCPUs (AMD EPYC).", "phono3py, harmonic phonons, after a fit of force constants to given forces (9 atoms, 1,210 q-points): 37 s on 16 vCPUs (AMD EPYC).", "phono3py, phonon Boltzmann transport by relaxation times with three-phonon scattering, after a fit of force constants to given forces (9 atoms, 1,210 q-points): 2.4 min on 16 vCPUs (AMD EPYC).", "Together these used 11 vCPU-hours."]}}